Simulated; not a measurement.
{"formula": "Dy2(SO3)2(SO4)·2H2O", "space_group": "C2/c", "property": "large polarons", "method": {"name": "r²SCAN, by Fröhlich's model and Feynman's solution of it, from the band masses, the Born charges and the vibrations at Γ", "program": "our DFT code", "known_error": "In our tests on six simple semiconductors and halides, the electrons' coupling lay within 20% of the value that follows from measurements in five (listed by Devreese, arXiv:cond-mat/0004497) and was half of it in CuCl (whose measured phonon we took from memory), and holes, edges of d or f bands and compounds of Pb, Bi or Po weren't tested; none of those tests used our PAW files with 4f in the core."}, "notes": ["With 4f held in the core, the band edges are those of the other electrons, and the real crystal may have a 4f level between them.", "Masses are in electron masses, at the polar phonons' energy from each band edge, and α is the Fröhlich coupling. The model leaves out short-range forces, which can trap a carrier whatever its α.", "Here k is in the reciprocal vectors of the cell that is given.", "The remaining notes are on the crystal's structure and ground state.", "Dy is calculated as trivalent, with its 4f electrons held in the core, so their moment and levels are left out. Its PAW file is pslibrary's, regenerated with an added f projector that was set by agreement with VASP.", "The gap in r²SCAN is usually too narrow, but the 4f levels that are left out, above all Pr's and Tb's, can really lie inside a wide gap, and make the real one narrower still."], "structure": {"cell": {"a": 11.633, "b": 6.763, "c": 12.727, "beta": 102.31}, "sites": [["Dy", "8f", 0.1998, 0.0121, 0.1746], ["H", "8f", 0.0079, 0.3054, 0.3596], ["H", "8f", 0.0499, 0.1032, 0.4113], ["S", "4e", 0, 0.6669, 0.25], ["S", "8f", 0.2205, 0.4775, 0.576], ["O", "8f", 0.0204, 0.1781, 0.1214], ["O", "8f", 0.0432, 0.2086, 0.6718], ["O", "8f", 0.0953, 0.4655, 0.807], ["O", "8f", 0.1881, 0.0034, 0.4932], ["O", "8f", 0.2282, 0.1877, 0.3419], ["O", "8f", 0.2441, 0.3471, 0.1556]], "relaxed_in": "r²SCAN", "starting_structure": "a measured one from the Crystallography Open Database"}, "values": {"electron_frohlich_coupling": null, "electron_polaron_binding_meV": null, "electron_polaron_mass_m_e": null, "hole_frohlich_coupling": 7.95, "hole_polaron_binding_meV": null, "hole_polaron_mass_m_e": null, "mean_longitudinal_polar_phonon_meV": 57}, "ground_state": {"method": "r²SCAN", "program": "our DFT code", "energy_above_hull_meV_per_atom": 29, "magnetic_order_without_4f_moments": "none"}, "notes_on_the_results": {"notes": ["ε∞ is 2.81 and ε₀ is 6.98, and 1/ε∞ − 1/ε₀, as a mean over directions, is 0.213. The longitudinal polar modes that screen most lie between 24 and 144 meV. One mean stands for them only roughly.", "Electrons, at the zone-boundary point k = (0.5, 0.5, 0): the conductivity mass is 2.7, and α uses ⟨√m⟩² = 3.0, over 2 bands. Summed over the polar modes, α is 6.11, and with a mean phonon of 56 meV the length √(ħ/2mω) is 4.8 Å. The polaron is bound by 386 meV, and its mass is 49. With the band's anisotropy, the coupling adds to the polaron's mass, to first order, as α = 8.51 would in a round band. The bands' mixing, which is left out, would make the polaron heavier. By direction and band, the masses run from about 0.71 to 330 or more, so one mass stands for them only roughly. The polaron's binding and mass are unsure, since so strongly coupled a carrier may well trap itself and hop, which a large polaron's model doesn't describe. None of these numbers for the electrons counts as a value, since in some directions their band turns back short of the energy at which its mass is fitted, so that the fitted masses jump from one direction to the next.", "Holes, at Γ: the conductivity mass is 5.8, and α uses ⟨√m⟩² = 5.2. Summed over the polar modes, α is 7.95, and with a mean phonon of 58 meV the length √(ħ/2mω) is 3.6 Å. The polaron is bound by 553 meV, and its mass is 250. With the band's anisotropy, the coupling adds to the polaron's mass, to first order, as α = 9.49 would in a round band. By direction and band, the masses run from about 2.9 to 20 or more, so one mass stands for them only roughly. The polaron's binding and mass count as no value, since so strongly coupled a carrier may well trap itself and hop, which a large polaron's model doesn't describe. Many carriers would lie further from the edge than the band was followed, so the conductivity mass and the polaron's mass are rough.", "Each band within 0.12 eV of an edge is calculated out to 0.4 Å⁻¹ from it, and interpolated smoothly between the calculated directions. The conductivity mass is from the carriers' mean squared speed in those bands, by Boltzmann's weights. Their kT is set to two fifths of the phonons' energy, so that a parabolic band's current would be carried at that energy.", "For the coupling and the range of masses, a band is taken as a parabola in each direction, which understates α and the polaron's mass where it flattens further out. Where it doesn't reach the phonons' energy, the parabola is fitted where it comes nearest to that, and is rough. In the coupling, a split-off band counts by its Boltzmann factor at 300 K, or is left out if it's over 0.04 eV away and flat in some direction. A polaron's mass is the conductivity mass times the factor that Feynman's whole solution gives for the ellipsoid that best fits its band."]}, "run_times": {"this_property": ["Our DFT code, r²SCAN DFPT Γ-point phonons, permittivity and Born charges with their ground state (42 atoms, 24 k-points): 21 min on 16 vCPUs (Intel Xeon).", "Our DFT code, r²SCAN single point with band energies, 5 runs (42 atoms, 24 k-points): from 10 s (bands at 6 k-points) to 92 s (bands at 189 k-points) on 16 vCPUs (Intel Xeon), summing to 3.0 min.", "Together these used 6.5 vCPU-hours."]}}